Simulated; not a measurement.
{"formula": "La3Ir2Si3", "space_group": "Cmcm", "property": "optical response and colour of a metal", "method": {"name": "r²SCAN", "program": "dft", "known_error": "In our tests on 21 metals, its reflectance near 633 nm missed the measured one by 4 percentage points in the median, but by 19 to 28 in copper, TiN and AuAl₂, and in an earlier test by 38 in VN."}, "notes": ["The spectrum is that of independent particles, without local fields or spin–orbit coupling. The free electrons' damping isn't calculated, but taken as 0.1 eV. The transitions between bands are smeared by 0.1 eV, and their lifetimes, which would smooth peaks and dips, are left out.", "A reflectance is a flat surface's at normal incidence, and the colour is that of its mirror reflection in daylight. They and ε are means over polarisations. The film is free-standing and has that mean ε, and the sunlight is AM1.5G. The sphere is far smaller than the wavelength, and a value for a range is a mean over photon energy.", "r²SCAN misplaces the f levels of La, so the transitions from or to them are unreliable.", "The lowest plasmon is taken as the first energy at which ε₁ rises through zero with an ε₂ under 2, or under 5 if that zero is sharp. The strongest peak of energy loss can lie far higher. Over 8 eV ε₁ often grazes zero, so the plasmon can be many eV wide, and another zero could have counted. Its energy hasn't been tested against measurement."], "structure": {"cell": {"a": 4.223, "b": 11.524, "c": 14.74}, "sites": [["La", "4c", 0, 0.1471, 0.25], ["La", "8f", 0, 0.432, 0.1041], ["Ir", "8f", 0, 0.2805, 0.6065], ["Si", "4c", 0, 0.8424, 0.25], ["Si", "8f", 0, 0.1684, 0.0361]], "relaxed_in": "r²SCAN", "starting_structure": "a calculated one from the Alexandria database"}, "values": {"unscreened_plasma_energy_of_free_electrons_eV": 2.59, "least_unscreened_plasma_energy_over_polarisations_eV": 1.66, "polarisation_of_plasmon_and_onset": "along a", "lowest_plasmon_eV": 14.66, "interband_onset_eV": null, "reflectance_percent": {"450 nm": 47, "550 nm": 48, "633 nm": 46, "650 nm": 46}, "permittivity_at_633_nm": {"ε1": 3.9, "ε2": 16}, "interband_ε2": {"0.5 eV": 63, "0.75 eV": 44, "1 eV": 33, "1.25 eV": 21, "1.5 eV": 17, "2 eV": 16, "3 eV": 12, "5 eV": 8.5}, "colour_CIELAB": {"L*": 75, "a*": -2, "b*": 1, "C*": 2}, "sunlight_absorbed_by_an_opaque_piece_percent": 47, "daylight_through_a_10_nm_film_percent": 27, "width_of_hyperbolic_range_eV": 0.0, "absorption_of_a_small_sphere_in_water_um2_per_um3": {"400 to 700 nm": 16, "700 to 1350 nm": 6.6}, "mean_interband_ε2_from_800_to_2500_nm": 34}, "ground_state": {"method": "r²SCAN", "program": "dft", "energy_above_hull_meV_per_atom": 92, "magnetic_order": "none"}, "notes_on_the_results": {"notes": ["The free electrons' plasma energy is 2.59 eV (3.5 along a, 1.7 along b and 2.3 along c). The plasmon is given for light polarised along a, where the crystal conducts best. That polarisation's ε₁ first rises through zero at 2.44 eV, but with an ε₂ of 12 that is too damped to count as a plasmon. The lowest zero that is sharp, or has little loss, is the plasmon at 14.66 eV.", "For light polarised along a, the ε₂ of the transitions between bands is already over 1 at 0.3 eV, the lowest energy that is looked at, so no onset is given. A clear window, in which it stays under 1 just above the plasmon, is looked for only where the plasmon lies under 5 eV.", "At 633 nm, by axis, ε is −0.61 + 15i along a, 5.4 + 12i along b and 7.1 + 20i along c. Depending on the polarisation, it reflects 50% along a, 40% along b and 49% along c, a contrast of 9 points by the unrounded values.", "The absorption of a small sphere of it in water has no strong, clear peak between 0.5 and 5 eV, but rises to 52 μm² per μm³ by 5 eV. The sphere's plasmon needs ε₁ near −3.5 and a small ε₂.", "From 1.20 eV to 4.36 eV, ε₁ is negative for one polarisation and positive for another, and that is the widest of several such stretches. But to count as hyperbolic it has to be larger in size than ε₂ in both, and no such range is 0.05 eV wide. Within that stretch it comes nearest at 1.62 eV, where ε is −6.0 + 17i along a, 4.7 + 14i along b and 5.9 + 19i along c."]}, "run_times": {"this_property": ["r²SCAN single point with independent-particle optics (16 atoms, 160 k-points, 40-point k-mesh for the optics, 274 bands, k·p interpolation between the k-points): 7.5 min on 4 vCPUs (Intel Xeon)."]}}